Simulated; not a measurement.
{"series": "Gases splitting across Al–O in amorphous Al₃O₃N", "what_changes": "the gas", "about": "These values are gathered from the members' own records, and the series may have further members that aren't given here. A pair of members is compared in the methods that have both. The methods disagree on it if two put it in opposite orders, each by more than any stated margin, and it's otherwise too close to tell if one is within that margin. Signs are counted likewise. A percentage is null where the mean size is within the margin. Agreement between methods doesn't show that they're right.", "quantities": [{"quantity": "the lowest top over the free gas, in eV", "methods_and_checks": ["Plane-wave PAW DFT in VASP 6.6.1, at Γ, in periodic amorphous cells with no surface, which a learned potential quenched or annealed and DFT relaxed. The learned potential PET-MAD searched the bonds, and r²SCAN+rVV10 repeated a few. The other methods are single points at its structures. A molecule H–Y splits across a bond M–X, to give M–Y and X–H. It reacts, with no second one to help it, and energies have no zero-point term. A top is a path's highest saddle, and its barrier counts from the lowest minimum found before it, inside the film. A lowest value is among the few bonds that DFT repeated, and a typical one is a mean over about three near the potential's median. Energies over the free gas include the strain of making room in a cell of fixed volume, which a surface would spare, and which can outweigh the bonds' own energies in a dense film or for a large molecule. At a metal, Y usually ends among several cations, of which M is only one and needn't be the nearest, so a film's different bonds can give much the same products. In a silicate X may have no second Si, so that the reaction there cuts no bridge between two Si. These reactions missed our thin check against measurements: the lowest energies of reaction were about 1.1 eV (530%) too low, the measured ones lay between our lowest and typical ones, and one of three orders was wrong. In small molecules all four functionals put such tops about 0.2 eV (15%) under CCSD(T)'s, so their agreement doesn't bound the error. A typical value is also unsure by about 0.2 eV (11 to 27%), from the choice of bonds. In films with a metal, a harder search moved values by up to 0.4 eV (about half their size), and a large molecule's typical ones by far more."], "members": [{"member": "H₂", "note": "Of the 6 bonds studied, the molecule falls apart from a start with the bond already open at 2. The lowest start from which it falls apart lies about 1.3 eV over the free gas, in r²SCAN+rVV10."}, {"member": "NH₃", "note": "M and X stay bonded. The path's own end is only 0.00 eV under its top, so the way on to the products' lowest form may pass higher.", "r²SCAN+rVV10": 0.99, "r²SCAN": 1.28, "rev-vdW-DF2": 1.3, "PBE0-D3(BJ)": 0.79}, {"member": "H₂O", "note": "Of the 6 bonds studied, the molecule splits at another bond first at 1 and falls apart from a start with the bond already open at 1. The lowest start from which it falls apart lies about 1.7 eV over the free gas, in r²SCAN+rVV10. The path's own end is only 0.02 eV under its top, so the way on to the products' lowest form may pass higher.", "r²SCAN+rVV10": 0.02, "r²SCAN": 0.27, "rev-vdW-DF2": 0.28, "PBE0-D3(BJ)": 0.04}, {"member": "HCl", "note": "Of the 6 bonds studied, the molecule falls apart with no barrier once it's put there at 5. The lowest start with no barrier lies about 1.9 eV over the free gas, in r²SCAN+rVV10. By the potential, the molecule splits at another bond first at 5 of 24 random bonds, so it may have easier ways to react."}, {"member": "HBr", "note": "Of the 6 bonds studied, the molecule falls apart with no barrier once it's put there at 3 and falls apart from a start with the bond already open at 1. The lowest start from which it falls apart lies about 2.7 eV over the free gas, in r²SCAN+rVV10. By the potential, the molecule splits at another bond first at 4 of 24 random bonds, so it may have easier ways to react."}], "agreement": {"margin": 0.1, "all methods": {"on_each_member's_sign": {"agree": 1, "disagree": 0, "too_close_to_tell": 1}, "on_each_pair's_order": {"agree": 1, "disagree": 0}}, "r²SCAN against r²SCAN+rVV10": {"on_each_member's_sign": {"agree": 1, "disagree": 0, "too_close_to_tell": 1}, "on_each_pair's_order": {"agree": 1, "disagree": 0}, "mean_difference": 0.27, "mean_absolute_difference_as_percent_of_the_mean_size": 53.5, "mean_absolute_difference_in_changes_between_members_as_percent_of_their_mean_size": 4.1}, "rev-vdW-DF2 against r²SCAN+rVV10": {"on_each_member's_sign": {"agree": 1, "disagree": 0, "too_close_to_tell": 1}, "on_each_pair's_order": {"agree": 1, "disagree": 0}, "mean_difference": 0.285, "mean_absolute_difference_as_percent_of_the_mean_size": 56.4, "mean_absolute_difference_in_changes_between_members_as_percent_of_their_mean_size": 5.2}, "PBE0-D3(BJ) against r²SCAN+rVV10": {"on_each_member's_sign": {"agree": 1, "disagree": 0, "too_close_to_tell": 1}, "on_each_pair's_order": {"agree": 1, "disagree": 0}, "mean_difference": -0.09, "mean_absolute_difference_as_percent_of_the_mean_size": 21.8, "mean_absolute_difference_in_changes_between_members_as_percent_of_their_mean_size": 22.7}}}, {"quantity": "the barrier at the bond with the lowest top, in eV", "methods_and_checks": ["Plane-wave PAW DFT in VASP 6.6.1, at Γ, in periodic amorphous cells with no surface, which a learned potential quenched or annealed and DFT relaxed. The learned potential PET-MAD searched the bonds, and r²SCAN+rVV10 repeated a few. The other methods are single points at its structures. A molecule H–Y splits across a bond M–X, to give M–Y and X–H. It reacts, with no second one to help it, and energies have no zero-point term. A top is a path's highest saddle, and its barrier counts from the lowest minimum found before it, inside the film. A lowest value is among the few bonds that DFT repeated, and a typical one is a mean over about three near the potential's median. Energies over the free gas include the strain of making room in a cell of fixed volume, which a surface would spare, and which can outweigh the bonds' own energies in a dense film or for a large molecule. At a metal, Y usually ends among several cations, of which M is only one and needn't be the nearest, so a film's different bonds can give much the same products. In a silicate X may have no second Si, so that the reaction there cuts no bridge between two Si. These reactions missed our thin check against measurements: the lowest energies of reaction were about 1.1 eV (530%) too low, the measured ones lay between our lowest and typical ones, and one of three orders was wrong. In small molecules all four functionals put such tops about 0.2 eV (15%) under CCSD(T)'s, so their agreement doesn't bound the error. A typical value is also unsure by about 0.2 eV (11 to 27%), from the choice of bonds. In films with a metal, a harder search moved values by up to 0.4 eV (about half their size), and a large molecule's typical ones by far more."], "members": [{"member": "H₂", "note": "Of the 6 bonds studied, the molecule falls apart from a start with the bond already open at 2."}, {"member": "NH₃", "note": "M and X stay bonded. The path's own end is only 0.00 eV under its top, so the way on to the products' lowest form may pass higher.", "r²SCAN+rVV10": 0.59, "r²SCAN": 0.58, "rev-vdW-DF2": 0.63, "PBE0-D3(BJ)": 0.55}, {"member": "H₂O", "note": "Of the 6 bonds studied, the molecule splits at another bond first at 1 and falls apart from a start with the bond already open at 1. The path's own end is only 0.02 eV under its top, so the way on to the products' lowest form may pass higher.", "r²SCAN+rVV10": 0.19, "r²SCAN": 0.17, "rev-vdW-DF2": 0.19, "PBE0-D3(BJ)": 0.16}, {"member": "HCl", "note": "Of the 6 bonds studied, the molecule falls apart with no barrier once it's put there at 5. By the potential, the molecule splits at another bond first at 5 of 24 random bonds, so it may have easier ways to react."}, {"member": "HBr", "note": "Of the 6 bonds studied, the molecule falls apart with no barrier once it's put there at 3 and falls apart from a start with the bond already open at 1. By the potential, the molecule splits at another bond first at 4 of 24 random bonds, so it may have easier ways to react."}], "agreement": {"margin": 0.1, "all methods": {"on_each_member's_sign": {"agree": 2, "disagree": 0}, "on_each_pair's_order": {"agree": 1, "disagree": 0}}, "r²SCAN against r²SCAN+rVV10": {"on_each_member's_sign": {"agree": 2, "disagree": 0}, "on_each_pair's_order": {"agree": 1, "disagree": 0}, "mean_difference": -0.015, "mean_absolute_difference_as_percent_of_the_mean_size": 3.8, "mean_absolute_difference_in_changes_between_members_as_percent_of_their_mean_size": 2.5}, "rev-vdW-DF2 against r²SCAN+rVV10": {"on_each_member's_sign": {"agree": 2, "disagree": 0}, "on_each_pair's_order": {"agree": 1, "disagree": 0}, "mean_difference": 0.02, "mean_absolute_difference_as_percent_of_the_mean_size": 5.1, "mean_absolute_difference_in_changes_between_members_as_percent_of_their_mean_size": 10.0}, "PBE0-D3(BJ) against r²SCAN+rVV10": {"on_each_member's_sign": {"agree": 2, "disagree": 0}, "on_each_pair's_order": {"agree": 1, "disagree": 0}, "mean_difference": -0.035, "mean_absolute_difference_as_percent_of_the_mean_size": 9.0, "mean_absolute_difference_in_changes_between_members_as_percent_of_their_mean_size": 2.5}}}, {"quantity": "the lowest energy of reaction, in eV", "methods_and_checks": ["Plane-wave PAW DFT in VASP 6.6.1, at Γ, in periodic amorphous cells with no surface, which a learned potential quenched or annealed and DFT relaxed. The learned potential PET-MAD searched the bonds, and r²SCAN+rVV10 repeated a few. The other methods are single points at its structures. A molecule H–Y splits across a bond M–X, to give M–Y and X–H. It reacts, with no second one to help it, and energies have no zero-point term. A top is a path's highest saddle, and its barrier counts from the lowest minimum found before it, inside the film. A lowest value is among the few bonds that DFT repeated, and a typical one is a mean over about three near the potential's median. Energies over the free gas include the strain of making room in a cell of fixed volume, which a surface would spare, and which can outweigh the bonds' own energies in a dense film or for a large molecule. At a metal, Y usually ends among several cations, of which M is only one and needn't be the nearest, so a film's different bonds can give much the same products. In a silicate X may have no second Si, so that the reaction there cuts no bridge between two Si. These reactions missed our thin check against measurements: the lowest energies of reaction were about 1.1 eV (530%) too low, the measured ones lay between our lowest and typical ones, and one of three orders was wrong. In small molecules all four functionals put such tops about 0.2 eV (15%) under CCSD(T)'s, so their agreement doesn't bound the error. A typical value is also unsure by about 0.2 eV (11 to 27%), from the choice of bonds. In films with a metal, a harder search moved values by up to 0.4 eV (about half their size), and a large molecule's typical ones by far more."], "members": [{"member": "H₂", "note": "M and X stay bonded.", "r²SCAN+rVV10": 0.27, "r²SCAN": 0.39, "rev-vdW-DF2": 0.43, "PBE0-D3(BJ)": 0.08}, {"member": "NH₃", "note": "M and X stay bonded.", "r²SCAN+rVV10": 0.06, "r²SCAN": 0.36, "rev-vdW-DF2": 0.4, "PBE0-D3(BJ)": -0.13}, {"member": "H₂O", "r²SCAN+rVV10": -1.03, "r²SCAN": -0.79, "rev-vdW-DF2": -0.65, "PBE0-D3(BJ)": -1.05}, {"member": "HCl", "note": "M and X stay bonded.", "r²SCAN+rVV10": 0.11, "r²SCAN": 0.46, "rev-vdW-DF2": 0.39, "PBE0-D3(BJ)": -0.11}, {"member": "HBr", "r²SCAN+rVV10": 0.78, "r²SCAN": 1.17, "rev-vdW-DF2": 1.19, "PBE0-D3(BJ)": 0.32}], "agreement": {"margin": 0.1, "all methods": {"on_each_member's_sign": {"agree": 2, "disagree": 2, "too_close_to_tell": 1}, "on_each_pair's_order": {"agree": 7, "disagree": 0, "too_close_to_tell": 3}}, "r²SCAN against r²SCAN+rVV10": {"on_each_member's_sign": {"agree": 4, "disagree": 0, "too_close_to_tell": 1}, "on_each_pair's_order": {"agree": 7, "disagree": 0, "too_close_to_tell": 3}, "mean_difference": 0.28, "mean_absolute_difference_as_percent_of_the_mean_size": 62.2, "mean_absolute_difference_in_changes_between_members_as_percent_of_their_mean_size": 17.0}, "rev-vdW-DF2 against r²SCAN+rVV10": {"on_each_member's_sign": {"agree": 4, "disagree": 0, "too_close_to_tell": 1}, "on_each_pair's_order": {"agree": 7, "disagree": 0, "too_close_to_tell": 3}, "mean_difference": 0.314, "mean_absolute_difference_as_percent_of_the_mean_size": 69.8, "mean_absolute_difference_in_changes_between_members_as_percent_of_their_mean_size": 15.7}, "PBE0-D3(BJ) against r²SCAN+rVV10": {"on_each_member's_sign": {"agree": 2, "disagree": 1, "too_close_to_tell": 2}, "on_each_pair's_order": {"agree": 9, "disagree": 0, "too_close_to_tell": 1}, "mean_difference": -0.216, "mean_absolute_difference_as_percent_of_the_mean_size": 48.0, "mean_absolute_difference_in_changes_between_members_as_percent_of_their_mean_size": 23.8}}}, {"quantity": "a typical top over the free gas, in eV", "methods_and_checks": ["Plane-wave PAW DFT in VASP 6.6.1, at Γ, in periodic amorphous cells with no surface, which a learned potential quenched or annealed and DFT relaxed. The learned potential PET-MAD searched the bonds, and r²SCAN+rVV10 repeated a few. The other methods are single points at its structures. A molecule H–Y splits across a bond M–X, to give M–Y and X–H. It reacts, with no second one to help it, and energies have no zero-point term. A top is a path's highest saddle, and its barrier counts from the lowest minimum found before it, inside the film. A lowest value is among the few bonds that DFT repeated, and a typical one is a mean over about three near the potential's median. Energies over the free gas include the strain of making room in a cell of fixed volume, which a surface would spare, and which can outweigh the bonds' own energies in a dense film or for a large molecule. At a metal, Y usually ends among several cations, of which M is only one and needn't be the nearest, so a film's different bonds can give much the same products. In a silicate X may have no second Si, so that the reaction there cuts no bridge between two Si. These reactions missed our thin check against measurements: the lowest energies of reaction were about 1.1 eV (530%) too low, the measured ones lay between our lowest and typical ones, and one of three orders was wrong. In small molecules all four functionals put such tops about 0.2 eV (15%) under CCSD(T)'s, so their agreement doesn't bound the error. A typical value is also unsure by about 0.2 eV (11 to 27%), from the choice of bonds. In films with a metal, a harder search moved values by up to 0.4 eV (about half their size), and a large molecule's typical ones by far more."], "members": [{"member": "H₂", "note": "It's over 2 bonds. Of the 3 typical bonds studied, the molecule falls apart from a start with the bond already open at 1. M and X stay bonded at 2 of them.", "r²SCAN+rVV10": 2.51, "r²SCAN": 2.63, "rev-vdW-DF2": 2.52, "PBE0-D3(BJ)": 2.32}, {"member": "NH₃", "note": "It's over 3 bonds. M and X stay bonded at 1 of them. A doubt at one of them: With the gas taken from the path's start, the film relaxes to a form 2.83 eV over its first, so energies over the bare film may be too high by as much, and the barrier off by as much. A doubt at one of them: The path's stretches weren't all joined by saddles' own descents, so it may have a further hump.", "r²SCAN+rVV10": 3.19, "r²SCAN": 3.49, "rev-vdW-DF2": 3.39, "PBE0-D3(BJ)": 2.96}, {"member": "H₂O", "note": "It's over 2 bonds. The potential found a path of this reaction's own at only 13 of 24 random bonds. Of the 3 typical bonds studied, the molecule falls apart from a start with the bond already open at 1. M and X stay bonded at 2 of them. A doubt at one of them: With the gas taken from the path's start, the film relaxes to a form 0.52 eV over its first, so energies over the bare film may be too high by as much, and the barrier off by as much.", "r²SCAN+rVV10": 1.57, "r²SCAN": 1.82, "rev-vdW-DF2": 1.73, "PBE0-D3(BJ)": 1.57}, {"member": "HCl", "note": "Of the 3 typical bonds studied, the molecule falls apart with no barrier once it's put there at 2."}, {"member": "HBr", "note": "It's over 2 bonds. The potential found a path of this reaction's own at only 13 of 24 random bonds. Of the 3 typical bonds studied, the molecule falls apart from a start with the bond already open at 1. M and X stay bonded at 2 of them.", "r²SCAN+rVV10": 4.51, "r²SCAN": 4.93, "rev-vdW-DF2": 4.49, "PBE0-D3(BJ)": 4.15}], "agreement": {"margin": 0.1, "all methods": {"on_each_member's_sign": {"agree": 4, "disagree": 0}, "on_each_pair's_order": {"agree": 6, "disagree": 0}}, "r²SCAN against r²SCAN+rVV10": {"on_each_member's_sign": {"agree": 4, "disagree": 0}, "on_each_pair's_order": {"agree": 6, "disagree": 0}, "mean_difference": 0.273, "mean_absolute_difference_as_percent_of_the_mean_size": 9.3, "mean_absolute_difference_in_changes_between_members_as_percent_of_their_mean_size": 10.0}, "rev-vdW-DF2 against r²SCAN+rVV10": {"on_each_member's_sign": {"agree": 4, "disagree": 0}, "on_each_pair's_order": {"agree": 6, "disagree": 0}, "mean_difference": 0.0875, "mean_absolute_difference_as_percent_of_the_mean_size": 3.3, "mean_absolute_difference_in_changes_between_members_as_percent_of_their_mean_size": 8.5}, "PBE0-D3(BJ) against r²SCAN+rVV10": {"on_each_member's_sign": {"agree": 4, "disagree": 0}, "on_each_pair's_order": {"agree": 6, "disagree": 0}, "mean_difference": -0.195, "mean_absolute_difference_as_percent_of_the_mean_size": 6.6, "mean_absolute_difference_in_changes_between_members_as_percent_of_their_mean_size": 11.8}}}, {"quantity": "a typical energy of reaction, in eV", "methods_and_checks": ["Plane-wave PAW DFT in VASP 6.6.1, at Γ, in periodic amorphous cells with no surface, which a learned potential quenched or annealed and DFT relaxed. The learned potential PET-MAD searched the bonds, and r²SCAN+rVV10 repeated a few. The other methods are single points at its structures. A molecule H–Y splits across a bond M–X, to give M–Y and X–H. It reacts, with no second one to help it, and energies have no zero-point term. A top is a path's highest saddle, and its barrier counts from the lowest minimum found before it, inside the film. A lowest value is among the few bonds that DFT repeated, and a typical one is a mean over about three near the potential's median. Energies over the free gas include the strain of making room in a cell of fixed volume, which a surface would spare, and which can outweigh the bonds' own energies in a dense film or for a large molecule. At a metal, Y usually ends among several cations, of which M is only one and needn't be the nearest, so a film's different bonds can give much the same products. In a silicate X may have no second Si, so that the reaction there cuts no bridge between two Si. These reactions missed our thin check against measurements: the lowest energies of reaction were about 1.1 eV (530%) too low, the measured ones lay between our lowest and typical ones, and one of three orders was wrong. In small molecules all four functionals put such tops about 0.2 eV (15%) under CCSD(T)'s, so their agreement doesn't bound the error. A typical value is also unsure by about 0.2 eV (11 to 27%), from the choice of bonds. In films with a metal, a harder search moved values by up to 0.4 eV (about half their size), and a large molecule's typical ones by far more."], "members": [{"member": "H₂", "note": "It's over 3 bonds. M and X stay bonded at 2 of them.", "r²SCAN+rVV10": 2.09, "r²SCAN": 2.21, "rev-vdW-DF2": 2.08, "PBE0-D3(BJ)": 1.9}, {"member": "NH₃", "note": "It's over 3 bonds. M and X stay bonded at 1 of them. A doubt at one of them: With the gas taken from the path's start, the film relaxes to a form 2.83 eV over its first, so energies over the bare film may be too high by as much, and the barrier off by as much.", "r²SCAN+rVV10": 2.31, "r²SCAN": 2.62, "rev-vdW-DF2": 2.49, "PBE0-D3(BJ)": 2.1}, {"member": "H₂O", "note": "It's over 3 bonds. The potential found a path of this reaction's own at only 13 of 24 random bonds. M and X stay bonded at 2 of them. A doubt at one of them: With the gas taken from the path's start, the film relaxes to a form 0.52 eV over its first, so energies over the bare film may be too high by as much, and the barrier off by as much.", "r²SCAN+rVV10": 0.78, "r²SCAN": 1.03, "rev-vdW-DF2": 1.05, "PBE0-D3(BJ)": 0.77}, {"member": "HCl", "note": "It's over 3 bonds. The potential found a path of this reaction's own at only 10 of 24 random bonds. M and X stay bonded at 3 of them.", "r²SCAN+rVV10": 2.52, "r²SCAN": 2.88, "rev-vdW-DF2": 2.64, "PBE0-D3(BJ)": 2.19}, {"member": "HBr", "note": "It's over 3 bonds. The potential found a path of this reaction's own at only 13 of 24 random bonds. M and X stay bonded at 2 of them. A doubt at one of them: With the gas taken from the path's start, the film relaxes to a form 5.08 eV over its first, so energies over the bare film may be too high by as much.", "r²SCAN+rVV10": 3.39, "r²SCAN": 3.81, "rev-vdW-DF2": 3.47, "PBE0-D3(BJ)": 2.96}], "agreement": {"margin": 0.1, "all methods": {"on_each_member's_sign": {"agree": 5, "disagree": 0}, "on_each_pair's_order": {"agree": 9, "disagree": 0, "too_close_to_tell": 1}}, "r²SCAN against r²SCAN+rVV10": {"on_each_member's_sign": {"agree": 5, "disagree": 0}, "on_each_pair's_order": {"agree": 10, "disagree": 0}, "mean_difference": 0.292, "mean_absolute_difference_as_percent_of_the_mean_size": 13.2, "mean_absolute_difference_in_changes_between_members_as_percent_of_their_mean_size": 12.6}, "rev-vdW-DF2 against r²SCAN+rVV10": {"on_each_member's_sign": {"agree": 5, "disagree": 0}, "on_each_pair's_order": {"agree": 10, "disagree": 0}, "mean_difference": 0.128, "mean_absolute_difference_as_percent_of_the_mean_size": 6.0, "mean_absolute_difference_in_changes_between_members_as_percent_of_their_mean_size": 11.7}, "PBE0-D3(BJ) against r²SCAN+rVV10": {"on_each_member's_sign": {"agree": 5, "disagree": 0}, "on_each_pair's_order": {"agree": 9, "disagree": 0, "too_close_to_tell": 1}, "mean_difference": -0.234, "mean_absolute_difference_as_percent_of_the_mean_size": 10.6, "mean_absolute_difference_in_changes_between_members_as_percent_of_their_mean_size": 17.3}}}]}